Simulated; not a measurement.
{"formula": "Zr4Co2In4Sn", "space_group": "P2/m", "property": "Mössbauer parameters", "of": {"nucleus": "119Sn"}, "method": {"name": "r²SCAN", "program": "dft", "known_error": "In our tests its isomer shifts missed 27 measured ones by 0.12 mm/s on average, and its splittings were typically a quarter off, and too large for tin(II)."}, "notes": ["The parameters are for atoms at rest. Velocities are for the γ ray of 23.87 keV. The splitting has the sign of eQVzz, for the excited level's tabulated quadrupole moment Q of −132 mb (Stone, IAEA, INDC(NDS)-0833, 2021).", "The hyperfine field rests on the calculated magnetic order, leaves out its orbital and dipolar parts, and isn't given as a value. At Sb in Pd₂MnSb it was 15% too large (Phys. Rev. C 13, OSTI 7362589).", "The isomer shift is against CaSnO₃ or SnO₂, from the density at the nucleus by a straight line that is fitted to the measured shifts of 27 sites. How well it ranks similar crystals hasn't been tested.", "Spin–orbit coupling is left out, which can move the gradients at and beside In and Sn. In our tests it moved some heavy elements' by next to nothing, and Bi's in Bi₂Se₃ by over half.", "The gradients are those of the magnetic state, whose order, uneven filling of the orbitals or slight distortion can give a site a gradient or an asymmetry that the structure's symmetry forbids.", "The remaining notes are on the crystal's structure and ground state.", "r²SCAN puts the magnetic metals Cr, Fe and Co too low in energy beside many of their compounds, so one that has been made can seem unstable, most of all where that element is among its competing phases.", "r²SCAN can give a metal moments that are too large, or that the real one lacks, and can choose the wrong order."], "structure": {"cell": {"a": 7.446, "b": 3.258, "c": 9.246, "beta": 95.11}, "sites": [["Zr", "2m", 0.2948, 0, 0.559], ["Zr", "2m", 0.3144, 0, 0.149], ["Co", "2n", 0.4259, 0.5, 0.3667], ["In", "2n", 0.042, 0.5, 0.3315], ["In", "2n", 0.3415, 0.5, 0.8522], ["Sn", "1b", 0, 0.5, 0]], "relaxed_in": "r²SCAN", "starting_structure": "a calculated one, made by putting other elements into a structure from the Materials Project or the Crystallography Open Database and relaxing it with the learned potential PET-OMat"}, "values": {"sites": {"Sn": {"isomer_shift_mm_per_s": 1.94, "quadrupole_splitting_mm_per_s": 1.67, "Vzz_1e21_V_per_m2": -19.3, "asymmetry": 0.52, "Vzz_axis": "at 61° to its shortest bond (to In)", "contact_hyperfine_field_T": null}}}, "ground_state": {"method": "r²SCAN", "program": "dft", "energy_above_hull_meV_per_atom": 22, "magnetic_order": "antiferromagnetic"}, "notes_on_the_results": {"notes": ["At Sn the calculation gives a contact hyperfine field of size 5.4 T.", "By Löwdin's projections, Sn's valence shell holds 1.32 s and 2.74 p electrons, of which the p orbital along the axis of Vzz holds 1.06 electrons, and the two across it 0.84 each on average. These counts move charge from anions to cations, so they compare only between sites with like neighbours, and to about 0.03 electron. In our tests such counts followed large changes of a gradient, but not always those of about 10%. In a few test crystals an s electron was worth about +3.6 mm/s of shift, and a p electron −0.4."]}, "run_times": {"this_property": ["r²SCAN single point with electric field gradients, 2 runs (22 atoms, spin-polarised): 1.8 min (216 k-points) and 2.1 min (420 k-points) on 16 vCPUs (AMD EPYC).", "r²SCAN single point (22 atoms, 216 k-points, spin-polarised): 2.2 min on 16 vCPUs (AMD EPYC).", "Together these used 97 vCPU-minutes."]}}